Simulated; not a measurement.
{"formula": "Sr4Pd", "space_group": "Pm-3m", "property": "orbital make-up of the electronic states", "method": {"name": "r²SCAN, with Löwdin's projections of the states", "program": "our DFT code", "known_error": "In our tests on 61 crystals, our DFT code and VASP agreed within 0.05 eV on a centre and 1 point on a share nine times in ten, but another choice of orbitals often changes a share by 10 to 60% of itself, and typically moves a centre by 0.1 eV, or by 0.3 for an early metal's d and 0.7 for a metal's p."}, "notes": ["Our DFT code projects the states on free atoms' orbitals, made orthogonal by Löwdin's method, and our own script averages over energy, so counts and shares are approximate.", "A shell's centre is the mean energy of the middle 80% of its filled states, over all its element's atoms, and its marks are the means around their 10% and 90% points. Its count includes its share of the bonds, so a formally empty shell has one too.", "Energies are from the Fermi level, and states are counted down to −12 eV. A shell may have gaps between its marks, so its centre is a mean and needn't be a level. Weight in a distant band can pull a mark far out, and the centre too.", "Densities of states are of both spins, and are converged to about 5%, except beside narrow peaks and in dips. Those at the Fermi level are averaged over about 0.1 eV, so beside a steep edge they take in its tail.", "The rest of the states lies in shells that aren't named, such as most elements' outer s, or in no orbital, as between the atoms. Most metals' empty p shells aren't projected on, so their neighbours' counts and shares take in part of that weight.", "The empty d shell of Sr is projected on for the shares, and not for the counts.", "The d shell of Sr is wide enough to take in part of the neighbours' states, so its weight at the Fermi level can be too high."], "caution": "The crystal's structure or ground state is in some doubt; see the notes after the results.", "structure": {"cell": {"a": 6.106}, "sites": [["Sr", "1a", 0, 0, 0], ["Sr", "3c", 0, 0.5, 0.5], ["Pd", "1b", 0.5, 0.5, 0.5]], "relaxed_in": "r²SCAN", "starting_structure": "a calculated one from the Alexandria database"}, "values": {"filled_shells": {"Pd 4d": {"electrons_per_atom": 9.8, "centre_eV": -2.85, "lower_mark_eV": -3.0, "upper_mark_eV": -2.7}}, "states_at_the_fermi_level_per_eV_per_atom": 0.68, "mean_states_per_eV_per_atom_in_ranges_from_the_fermi_level": {"−1.5 to 0 eV": 0.63, "−0.3 to 0 eV": 0.75, "0 to 0.3 eV": 0.5, "0 to 1.5 eV": 1.26}, "shares_at_the_fermi_level_percent": {"Sr 4d": 78, "Pd 4d": 1, "the rest": 21}, "states_at_the_fermi_level_per_eV_per_atom_of_its_element": {"Sr 4d": 0.66, "Pd 4d": 0.046}}, "ground_state": {"method": "r²SCAN", "program": "our DFT code", "energy_above_hull_meV_per_atom": 14, "magnetic_order": "none"}, "notes_on_the_results": {"notes": ["Within 1.5 eV of the Fermi level the density of states, per eV and atom and averaged over about 0.1 eV, is highest (1.98) at +1.25 eV. Within 1.5 eV of the Fermi level it is lowest (0.26) at −1.20 eV.", "The remaining notes are on the crystal's structure and ground state.", "The crystal lies 14 meV per atom above another structure of this formula, one from OQMD in space group I4/mmm."]}, "run_times": {"this_property": ["Our DFT code, r²SCAN single point with density of states, 2 runs (5 atoms, 6×6×6 k-mesh, 11×11×11 k-mesh for the density of states): 17 to 18 s each on 4 vCPUs (AMD EPYC).", "Of these, the runs added for the analysis of the shells (methods run: r²SCAN) used 68 vCPU-seconds.", "Of these, the runs added for the analysis of the Fermi level (methods run: r²SCAN) used 72 vCPU-seconds.", "A calculation may also rest on runs that weren't added for it."]}}